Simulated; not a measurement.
{"formula": "CuFe2Rh3S8", "space_group": "R3m", "property": "effective masses", "method": {"name": "r²SCAN without spin–orbit coupling or phonons, as the bare bands' conductivity masses, averaged over each edge's carriers at 300 K", "program": "The DFT code and BoltzTraP2 26.3.1", "known_error": "We have no test on magnets, whose masses depend strongly on the functional."}, "notes": ["A carrier's mass is the harmonic mean over directions.", "The distance to the next band is the least at one k-point, among the states within 0.1 eV of the edge.", "A density-of-states mass is that of one band with both spins which would hold as many carriers.", "The moments are held in their order, which a real crystal may have lost at 300 K. Another order, even of nearly the same energy, can halve or double a heavy mass.", "Coordinates of k are in the reciprocal axes of the conventional cell.", "The remaining notes are on the crystal's structure and ground state.", "r²SCAN's large moments can open a gap in a chalcogenide or pnictide of Fe, Co or Ni that is really a metal, as FeSe is, though a real gap may also be over twice as wide.", "r²SCAN can choose the wrong magnetic order, or give one to a crystal that really has none."], "caution": "Some of these results are doubtful; see the notes after them.", "structure": {"cell": {"a": 7.048, "c": 16.638}, "sites": [["Cu", "3a", 0, 0, 0], ["Fe", "3a", 0, 0, 0.2424], ["Fe", "3a", 0, 0, 0.6398], ["Rh", "9b", 0.168, 0.832, 0.4563], ["S", "3a", 0, 0, 0.3821], ["S", "3a", 0, 0, 0.8636], ["S", "9b", 0.1601, 0.8399, 0.7129], ["S", "9b", 0.1785, 0.8215, 0.205]], "relaxed_in": "r²SCAN", "starting_structure": "a calculated one from the Alexandria database"}, "values": {"electron_mass_mₑ": 2.1, "electron_masses_by_direction_mₑ": {"in the ab plane": 2.5, "along c": 1.5}, "electron_density_of_states_mass_mₑ": 3.8, "effective_density_of_conduction_states_at_300_K_per_cm3": 1.8e+20, "conduction_bottom_at": "near k = (0.06, 0.47, 1)", "distance_to_the_next_conduction_band_of_its_spin_eV": 0.0, "distance_to_the_conduction_bottom_of_the_other_spin_eV": 0.05, "hole_mass_mₑ": 2.4, "hole_masses_by_direction_mₑ": {"in the ab plane": 3.7, "along c": 1.4}, "hole_density_of_states_mass_mₑ": 4.6, "effective_density_of_valence_states_at_300_K_per_cm3": 2.5e+20, "valence_top_at": "near k = (0.08, 0.04, 0.04)", "distance_to_the_next_valence_band_of_its_spin_eV": 0.0, "distance_to_the_valence_top_of_the_other_spin_eV": 0.22}, "ground_state": {"method": "r²SCAN", "program": "dft", "energy_above_hull_meV_per_atom": 11, "magnetic_order": "ferrimagnetic"}, "notes_on_the_results": {"notes": ["Two bands of one spin meet at the valence top.", "HSE06 puts the conduction bottom at zone-boundary point k = (0, 0.5, 1), so the electrons' masses may differ from these.", "HSE06 puts the valence top at Γ, so the holes' masses may differ from these.", "The gap of these bands, 0.33 eV, is well under HSE06's, 0.73, but HSE06 can overstate the gaps of such compounds, so either may be the nearer.", "The real crystal may be a metal, without these band edges.", "The remaining notes are on the crystal's structure and ground state.", "The crystal's relaxation moved far from the starting structure."]}, "run_times": {"this_property": ["r²SCAN single point with band energies, 7 runs (14 atoms, 196 k-points, spin-polarised): from 16 s (bands at 2 k-points) to 78 s (bands at 320 k-points) on 16 vCPUs (AMD EPYC), summing to 5.1 min.", "BoltzTraP2, band interpolation and Boltzmann transport (14 atoms, 12 bands, 478 irreducible k-points): 25 s on 4 vCPUs (AMD EPYC).", "Together these used 83 vCPU-minutes."]}}